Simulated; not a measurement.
{"reaction": "TeMe(NCO) → TeMe + NCO", "what": "Loss of NCO from (isocyanato)(methyl)tellurium as a radical, in the gas", "ligands": {"Me": "methyl", "NCO": "isocyanato"}, "about": "Each species is calculated as one uncharged molecule in vacuum, in its lowest form found, whatever its form in a real solid, liquid or vapour. Molecules are chosen to fill series, and some have never been made.", "series": ["Loss of NCO from MMe(NCO) as a radical, in the gas", "Loss of X from TeMeX as a radical, in the gas", "Loss of NCO from Te(NCO)Z as a radical, in the gas"], "method": {"program": "The DFT code, in Gaussian basis sets, with all electrons and scalar relativity (X2C).", "structures": "Shapes, conformers and spins were searched with the learned potential OrbMol-v2. The lowest few of each spin were then relaxed in PBE0-D3(BJ), which also gave the harmonic vibrations. That used x2c-TZVPPall on C and H, and the energies' basis on other atoms.", "energies": "Single points on those structures, each with a search for lower electronic states, in x2c-TZVPPall (quadruple zeta from K on) with added diffuse functions, and with no counterpoise correction. Open shells are unrestricted, and so is a singlet where that lowers it. Each species has the spin that is lowest in ωB97M-V, which is the main method. ωB97M(2) is a double hybrid.", "CCSD(T)": "On restricted Hartree–Fock orbitals, in x2c-TZVPPall, plus MP2's change on going to x2c-QZVPPall with added diffuse functions. Hf to Hg instead have cc-pwCVTZ-PP and cc-pwCVQZ-PP, with core potentials. The valence is correlated, with any shells just under it, and the rest is frozen. It isn't extrapolated to a complete basis.", "thermal_terms": "An ideal gas at 1 bar, of rigid rotors with PBE0-D3(BJ)'s unscaled harmonic vibrations. The entropy of modes under about 100 cm⁻¹ is damped by Grimme's formula. Only one conformer counts, so entropies and free energies of floppy molecules are rough. All the methods share these terms, and the spin–orbit shift.", "charges_and_bond_orders": "Intrinsic charges and spin populations come from the DFT code's own form of intrinsic atomic orbitals, and bond orders are Wiberg–Mayer indices in similar orbitals.", "spin_orbit_coupling": "Its shift is that of self-consistent two-component PBE0, in a triple-zeta basis with spin–orbit core potentials on heavy atoms. A light degenerate radical has its first-order lowering instead, and a free F, Cl or Br atom has its hydride's shift plus that lowering (an atom's from the DFT code's built-in PBE atom)."}, "check_against_measurements": "This reaction counts as unchecked, as the check had too few cases like it. On 36 measured main-group bond enthalpies (nearly all to H, halogens or alkyls, and none of them to Ga or In), ωB97M-V is off by a mean of 10 kJ/mol (3.1%), and passes the marks that were set beforehand.", "check_of_the_search": "Of 139 random reactions that were searched again, with 2.5 times the effort and other random starts, 0 of 263 species and 2 of 32 saddles came out over 4 kJ/mol lower. The largest fall in a barrier was 41 kJ/mol (13%). The reaction enthalpies moved by a mean of 0.1 kJ/mol (0.04%). That leaves out 1 whose repeat hadn't ended.", "doubts": ["TeMe has a degenerate ground state, whose spin–orbit lowering (about 22 kJ/mol to first order) is treated only roughly, and may be missed in part or wholly. Every method shares that error."], "products_less_reactants": {"enthalpy_at_298_K_kJ_per_mol": {"ωB97M-V": 245.4, "PBE0-D3(BJ)": 251.2, "r²SCAN-D4": 240.7, "ωB97M(2)": 256.5, "CCSD(T)": 248.2}, "agreement": "The 5 values agree on its sign. They span 16 kJ/mol, or 6% of ωB97M-V's.", "its_parts_kJ_per_mol": {"ωB97M-V electronic energy": 278.8, "spin–orbit shift": -22.6, "PBE0-D3(BJ) zero-point energy": -12.5, "heating to 298 K": 1.7}, "PBE0-D3(BJ)_entropy_at_298_K_J_per_mol_K": 143, "ωB97M-V_Gibbs_energy_at_1_bar_kJ_per_mol": {"298 K": 203, "500 K": 172, "700 K": 141}, "D3(BJ)_dispersion's_part_of_PBE0's_value_kJ_per_mol": 6.9}, "the_broken_bond_in_PBE0-D3(BJ)": {"ligand": "NCO", "distances_Å": {"Te–N": 2.013}, "bond_order": 0.78, "relaxed_force_constant_N_per_m": 251, "ligand's_intrinsic_charge_e": -0.45, "ligand's_Bader_charge_e": -0.6, "electronic_energy_to_part_the_unrelaxed_fragments_kJ_per_mol": 286, "their_relaxation_afterwards_kJ_per_mol": {"the rest": 0, "the ligand": -2}}, "ceilings_on_the_rate": {"method": "A rough ceiling, as no path was searched: the equilibrium constant, times the rate at which the two products would rejoin if every collision of hard spheres 5 Å across did so, and at most kT/h. A barrier to rejoining, a change of spin or the need to line up makes the real rate lower, perhaps by powers of ten. It's the forward rate alone, in the high-pressure limit, so a small molecule at a reactor's pressure can be far slower, and a surface far faster. The rates aren't checked against measurements, and an error of 10 kJ/mol changes one 8-fold at 300 °C. The methods share their entropies, whose error can be tenfold too, and isn't in the spread.", "200 °C": {"log10_of_the_rate_per_s": {"ωB97M-V": -9.6, "PBE0-D3(BJ)": -10.2, "r²SCAN-D4": -9.1, "ωB97M(2)": -10.8, "CCSD(T)": -9.9}, "spread_across_methods_in_powers_of_ten": 1.7, "in_ωB97M-V": {"set_by": "the products' parting", "ΔH_kJ_per_mol": 245, "log10_of_the_prefactor_of_exp(−ΔH/RT)_per_s": 17.4}}, "300 °C": {"log10_of_the_rate_per_s": {"ωB97M-V": -4.9, "PBE0-D3(BJ)": -5.4, "r²SCAN-D4": -4.4, "ωB97M(2)": -5.9, "CCSD(T)": -5.1}, "spread_across_methods_in_powers_of_ten": 1.4, "in_ωB97M-V": {"set_by": "the products' parting", "ΔH_kJ_per_mol": 244, "log10_of_the_prefactor_of_exp(−ΔH/RT)_per_s": 17.4}}, "400 °C": {"log10_of_the_rate_per_s": {"ωB97M-V": -1.5, "PBE0-D3(BJ)": -2.0, "r²SCAN-D4": -1.2, "ωB97M(2)": -2.4, "CCSD(T)": -1.7}, "spread_across_methods_in_powers_of_ten": 1.2, "in_ωB97M-V": {"set_by": "the products' parting", "ΔH_kJ_per_mol": 243, "log10_of_the_prefactor_of_exp(−ΔH/RT)_per_s": 17.3}}}, "species": [{"species": "TeMe(NCO)", "name": "(isocyanato)(methyl)tellurium", "formula": "C2H3NOTe", "spin": "singlet", "starts_relaxed": {"by the learned potential": 24, "by DFT, until clearly higher": 5}, "in_PBE0-D3(BJ)": {"bonds_to_the_centre": [{"ligand": "Me", "count": 1, "distances_Å": {"Te–C": 2.12}, "bond_order": 1.0, "relaxed_force_constant_N_per_m": 228, "ligand's_intrinsic_charge_e": -0.12}, {"ligand": "NCO", "count": 1, "distances_Å": {"Te–N": 2.013}, "bond_order": 0.78, "relaxed_force_constant_N_per_m": 251, "ligand's_intrinsic_charge_e": -0.45}], "angles_degrees": {"C–Te–N": [92]}, "centre's_charge_e": {"intrinsic": 0.56, "Bader": 0.78}, "dipole_moment_D": 3.48, "highest_filled_level_eV": -6.19, "orbital_gap_eV": 4.28, "zero_point_energy_kJ_per_mol": 130.3, "entropy_at_298_K_J_per_mol_K": 351, "strongest_harmonic_infrared_bands_[cm⁻¹,km/mol]": [[456, 26], [605, 18], [679, 16], [848, 16], [2340, 1607]], "atoms_Å": "Te 0.000 0.000 0.000; C -0.762 1.485 -1.307; H -1.845 1.413 -1.341; H -0.343 1.278 -2.291; H -0.440 2.465 -0.965; O -1.192 0.206 3.870; C -1.065 0.443 2.734; N -0.994 0.763 1.576"}}, {"species": "TeMe", "name": "methyltellurium", "formula": "CH3Te", "spin": "doublet", "⟨S²⟩_in_ωB97M-V": 0.753, "starts_relaxed": {"by the learned potential": 16, "by DFT, until clearly higher": 3}, "in_PBE0-D3(BJ)": {"bonds_to_the_centre": [{"ligand": "Me", "count": 1, "distances_Å": {"Te–C": 2.135}, "bond_order": 1.03, "relaxed_force_constant_N_per_m": 219, "ligand's_intrinsic_charge_e": -0.12}], "centre's_charge_e": {"intrinsic": 0.12, "Bader": 0.19}, "centre's_intrinsic_spin_population": 1.0, "dipole_moment_D": 1.29, "highest_filled_level_eV": -5.91, "orbital_gap_eV": 2.19, "zero_point_energy_kJ_per_mol": 91.1, "entropy_at_298_K_J_per_mol_K": 263, "strongest_harmonic_infrared_bands_[cm⁻¹,km/mol]": [[441, 16], [544, 4], [1250, 7], [1456, 10], [3070, 5]], "atoms_Å": "Te 0.000 0.000 0.000; C -0.967 1.304 1.387; H -1.546 2.053 0.854; H -0.231 1.764 2.041; H -1.639 0.683 1.980"}}, {"species": "NCO", "name": "the neutral radical of the isocyanato ligand", "formula": "CNO", "smiles": "[N]=C=O", "spin": "doublet", "⟨S²⟩_in_ωB97M-V": 0.764}], "run_times": ["search over shapes, conformers and spins, with the learned potential OrbMol-v2, 3 runs (3 to 8 atoms): 10 to 30 s each on 4 vCPUs (AMD EPYC).", "PBE0-D3(BJ) relaxations and vibrations, in the DFT code, 3 runs (3 to 8 atoms): 67 to 383 s each on 4 vCPUs (AMD EPYC, Intel Xeon).", "single points in four functionals, with PBE0's charges and bond orders, in the DFT code, 3 runs (3 to 8 atoms): 20 to 131 s each on 4 vCPUs (AMD EPYC).", "PBE0 single points without and with spin–orbit coupling, in the DFT code, 3 runs (3 to 8 atoms): 12 to 15 s each on 4 vCPUs (AMD EPYC).", "CCSD(T) in a triple-zeta basis, and MP2 in a quadruple-zeta one, in the DFT code, 2 runs (5 to 8 atoms): 40 to 41 s each on 8 vCPUs (AMD EPYC).", "CCSD(T) in a triple-zeta basis, and MP2 in a quadruple-zeta one, in the DFT code (3 atoms): 20 s on 4 vCPUs (AMD EPYC).", "PBE0-D3(BJ) single points of the two unrelaxed fragments, in the DFT code (5 atoms): 12 s on 4 vCPUs (AMD EPYC)."]}